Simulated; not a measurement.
{"formula": "Ag14ZnIn", "space_group": "Amm2", "property": "plasma frequency and Fermi velocity", "method": {"name": "r²SCAN", "program": "The DFT code and BoltzTraP2 26.3.1", "known_error": "In our tests on 28 metals, its plasma frequencies missed the measured ones by 13% in the median and were mostly too high, most of all in the magnets Fe and FeSn, at 1.7 and 2.6 times the measured."}, "notes": ["The sums over the Fermi surface are at 300 K, without spin–orbit coupling. The plasma frequency is Drude's, unscreened. All electrons are taken to have one mean free path λ, which isn't calculated. Correlations that make electrons heavier are left out."], "caution": "Some of these results are doubtful; see the notes after them.", "values": {"plasma_frequency_eV": 7.32, "rms_fermi_velocity_1e5_m_per_s": 11.3, "resistivity_times_mean_free_path_1e-16_ohm_m2": 11.1, "lowest_plasma_frequency_eV": 7.03, "highest_plasma_frequency_eV": 7.55, "resistivity_times_mean_free_path_along_best_axis_1e-16_ohm_m2": 10.2, "resistivity_times_mean_free_path_along_worst_axis_1e-16_ohm_m2": 11.8}, "structure": {"cell": {"a": 9.521, "b": 5.874, "c": 9.947}, "sites": [["Ag", "2a", 0, 0, 0.0002], ["Ag", "2a", 0, 0, 0.5], ["Ag", "4c", 0.2459, 0, 0.1696], ["Ag", "4c", 0.2513, 0, 0.6705], ["Ag", "4d", 0, 0.2486, 0.7506], ["Ag", "4e", 0.5, 0.2486, 0.0911], ["Ag", "8f", 0.2503, 0.2464, 0.9197], ["Zn", "2b", 0.5, 0, 0.8414], ["In", "2b", 0.5, 0, 0.341]], "relaxed_in": "r²SCAN", "starting_structure": "a calculated one from the Alexandria database"}, "ground_state": {"method": "r²SCAN", "program": "dft", "energy_above_hull_meV_per_atom": 16, "magnetic_order": "none"}, "notes_on_the_results": {"notes": ["The plasma frequency is 7.55 eV along b, 7.37 along a and 7.03 along c, with a root mean square of 7.32. On their own k-mesh, these sums have 0.28 states per eV and atom at the Fermi level.", "The resistivity times λ is 10.2 × 10⁻¹⁶ Ω m² along b, 11.4 along a and 11.8 along c, with a harmonic mean of 11.1.", "A check of the slopes at some points suggests that the interpolation makes the plasma frequency about 4% too low."]}, "run_times": {"this_property": ["r²SCAN single point with band energies, 54 runs (16 atoms, 180 k-points): from 44 s (bands at 60 k-points) to 4.0 min (bands at 496 k-points) on 16 vCPUs, summing to 2.3 h.", "BoltzTraP2, band interpolation and Boltzmann transport, 5 runs (16 atoms, 7 bands): from 12 s (60 irreducible k-points) to 39 s (2,371 irreducible k-points) on 4 vCPUs (AMD EPYC), summing to 1.7 min.", "BoltzTraP2, band interpolation and Boltzmann transport, 2 runs (16 atoms, 7 bands): 2.3 min (6,444 irreducible k-points) and 9.3 min (12,909 irreducible k-points) on 32 vCPUs (AMD EPYC).", "Together these used 43 vCPU-hours."]}}